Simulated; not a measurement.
{"formula": "MnS", "space_group": "Fm-3m", "property": "the elastic constants, and the bulk, shear and Young's moduli", "method": {"name": "small strains, starting from the crystal as relaxed in revTPSS", "program": "VASP 6.6.1", "run_in": "revTPSS", "as_run": ["VASP strained the relaxed crystal, in revTPSS."], "in_general": "The cell is strained slightly along each independent direction, its atoms are relaxed, and the elastic constants are read from the stresses, in the ground state's own method and magnetic order. The moduli are Hill's means for a dense polycrystal at 0 K. They say how a perfect crystal gives at first, and nothing of when it yields or breaks. Our DFT code, VASP or ABINIT gives the forces and stresses, and our own scripts fit the constants to them. Outside our DFT code they also relax the atoms, and they correct VASP's stress for its cutoff."}, "notes": ["VASP strained the relaxed crystal, in revTPSS."], "caution": "Some of these results are doubtful; see the notes after them.", "values": {"bulk_modulus_in_GPa": null, "shear_modulus_in_GPa": null, "Young's_modulus_in_GPa": null}, "structure": {"cell": {"a": 5.122}, "sites": [["Mn", "4a", 0, 0, 0], ["S", "4b", 0.5, 0.5, 0.5]], "relaxed_in": "revTPSS", "starting_structure": "a measured one from the Crystallography Open Database"}, "notes_on_the_results": {"notes": ["Stiffness: no reliable result. A strained cell lies 1.1 meV per atom lower than it would if its stress were linear in the strain, so the stresses give no reliable elastic constants. That can happen where a strain lets an open shell's orbitals or spins settle into another state, or where the crystal is near an instability.", "A linear fit to the stresses all the same gives, in GPa, C₁₁ = 155, C₁₂ = 45.3, C₄₄ = 37.6 (atoms relaxed under strains of about 1%, averaged over magnetic domains). Hill's mean of those gives a bulk modulus of 81.9 GPa and a shear modulus of 43.8 GPa. These numbers may be far off, and don't count as results."]}, "run_times": {"this_calculation": ["The learned potential PET-OMat, finite-difference Hessian to precondition DFT's relaxation, 5 runs (4 atoms): 1 s each on 4 vCPUs (Intel Xeon), summing to 5 s.", "VASP, revTPSS relaxation in a fixed cell for the elastic constants, 5 runs (4 atoms, 864 k-points, spin-polarised, 1 step): 2.5 to 6.5 min each on 16 vCPUs, summing to 19 min.", "Together these used 5.0 vCPU-hours."]}}